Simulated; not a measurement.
{"formula": "Ca2RhO4", "space_group": "Pbam", "property": "magnetic ordering temperature, exchange couplings and magnons", "method": {"name": "r²SCAN linear response, with a classical Monte Carlo", "program": "The DFT code and UppASD 6.0.2"}, "notes": ["These values belong to the calculated collinear order, which may well not be the real one, and another order would have others.", "The spins are turned slightly, with all the electrons free to relax, and the energy is mapped on E = −Σ J e·e over pairs of unit vectors, so a positive J favours parallel spins.", "The Curie–Weiss temperature is much rougher than an ordering temperature, and can have the wrong sign where couplings compete.", "A coupling's neighbours are the number of such pairs that an atom of its first site has, on average.", "The remaining notes are on the crystal's structure and ground state.", "Without a U, r²SCAN can turn an insulating oxide or halide with moments into a metal.", "r²SCAN can give a metal moments that are too large, or that the real one lacks, and can choose the wrong order."], "caution": "Some of these results are doubtful; see the notes after them.", "values": {"curie_temperature_K": 38, "mean_field_temperature_K": 255, "curie_weiss_temperature_K": 255, "model_keeps_the_order": true, "magnon_bandwidth_meV": 295, "spin_wave_stiffness_meV_Å2": 32, "exchange_stiffness_pJ_per_m": 0.15, "mean_spins_with_what_they_induce_μB": {"Rh": 1.0}, "chief_couplings": [{"pair": "Rh–Rh", "distance_Å": 3.21, "neighbours": 2, "J_meV": 35.3}, {"pair": "Rh–Rh", "distance_Å": 6.36, "neighbours": 8, "J_meV": 0.33}, {"pair": "Rh–Rh", "distance_Å": 6.41, "neighbours": 2, "J_meV": -2.8}]}, "structure": {"cell": {"a": 5.701, "b": 9.389, "c": 3.206}, "sites": [["Ca", "4g", 0.0829, 0.3172, 0], ["Rh", "2b", 0, 0, 0.5], ["O", "4g", 0.2124, 0.0475, 0], ["O", "4h", 0.1302, 0.8033, 0.5]], "relaxed_in": "r²SCAN", "starting_structure": "a calculated one from the Alexandria database"}, "ground_state": {"method": "r²SCAN", "program": "dft", "energy_above_hull_meV_per_atom": 16, "magnetic_order": "ferromagnetic", "kind_of_order_is_decided_in_this_method": false}, "notes_on_the_results": {"notes": ["An oxide or a halide without a gap is often a false metal, whose couplings can be far from the real crystal's.", "In this calculation it is a metal.", "All of one atom's couplings add up to: Rh +66.0 meV. The model fades them out between 12 and 24 Å, and each sum is of the faded ones, though the chief couplings are given whole.", "In the model this order is stable against every small turn, so no spiral, canting or other order lies lower.", "In one direction its order has next to no stiffness, since its layers or chains are hardly coupled or since couplings cancel, and a lone layer or chain of such spins never quite orders. So the Monte Carlo's figure is only an estimate: the temperature at which the order spreads across the finite sample that was simulated, or across one of its layers. Whether and where the real crystal orders would depend on its anisotropy and on quantum fluctuations, which are left out.", "The magnons are from linear spin-wave theory without anisotropy. Their stiffness is the geometric mean of three principal values that run from 2.3 to 480 meV Å². The higher magnons would be broadened by the electrons' spin flips. The model holds these small moments at a fixed size, so its magnons may be far off.", "The response is on a k-mesh of 576 points, with a smearing of 0.1 eV.", "Moments this small change their size as they turn, which the model leaves out, so the temperatures may be wrong by a factor of two or more.", "A metal's distant couplings converge slowly. In our test on 142 metals of up to 16 atoms, by the force theorem, a k-mesh 1.5 times as fine, with the couplings faded out by 36 Å, changed the mean-field temperature by a median 1%. It changed those stiffnesses and magnon speeds that we would give as values by a median 3%, and one in ten by over 14%, and it reversed the order's stability against small turns in 9 of the metals.", "The remaining notes are on the crystal's structure and ground state.", "The magnetic order is undecided, since the lowest states are too close to rank with confidence.", "The ground state leaves out spin–orbit coupling, which is strong on Rh, and can change or remove the moments, and with them the order and any gap."]}, "run_times": {"this_property": ["r²SCAN single point (14 atoms, 135 k-points, spin-polarised, light settings): 14 s on 4 vCPUs (Intel Xeon).", "r²SCAN single point with exchange couplings (14 atoms, 576 k-points, spin-polarised): 11 min on 8 vCPUs (Intel Xeon).", "UppASD, classical Heisenberg Monte Carlo temperature scan with the model's ground state and spin waves (2 spins and 662 couplings per cell, supercells of some thousands of spins): 4.4 min on 2 vCPUs (AMD EPYC).", "UppASD, classical Heisenberg Monte Carlo temperature scan with the model's ground state and spin waves, repeated with runs 16 times as long (2 spins and 662 couplings per cell, supercells of some thousands of spins): 5.0 min on 16 vCPUs (AMD EPYC).", "Together these used 2.9 vCPU-hours."]}}